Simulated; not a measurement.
{"formula": "Ag3Au2In", "space_group": "C2/c", "property": "Mössbauer parameters", "of": {"nucleus": "197Au"}, "method": {"name": "r²SCAN", "program": "dft", "known_error": "Those of linear gold(I) were 11 to 38% too small, and those of square-planar gold(III) up to 1.9 mm/s off, most of all where the measured one is near zero."}, "notes": ["Spin–orbit coupling is left out, which can move the gradients at and beside Au and In. In our tests it moved some heavy elements' by next to nothing, and Bi's in Bi₂Se₃ by over half."], "structure": {"cell": {"a": 7.337, "b": 8.145, "c": 7.431, "beta": 100.28}, "sites": [["Ag", "4e", 0, 0.0931, 0.25], ["Ag", "8f", 0.2368, 0.084, 0.9947], ["Au", "8f", 0.1277, 0.2472, 0.6278], ["In", "4e", 0, 0.4286, 0.25]], "relaxed_in": "r²SCAN", "starting_structure": "a calculated one from the Alexandria database"}, "values": {"sites": {"Au": {"isomer_shift_mm_per_s": null, "quadrupole_splitting_mm_per_s": -1.75, "Vzz_1e21_V_per_m2": -16.1, "asymmetry": 0.35, "Vzz_axis": "towards a neighbouring Au"}}}, "ground_state": {"method": "r²SCAN", "program": "dft", "energy_above_hull_meV_per_atom": 95, "magnetic_order": "none"}, "notes_on_the_results": {"notes": ["The parameters are for atoms at rest. Velocities are for the γ ray of 77.3 keV. The splitting has the sign of eQVzz, for the ground level's tabulated quadrupole moment Q of +547 mb (Stone, IAEA, INDC(NDS)-0833, 2021).", "At Au the isomer shift comes out as +0.44 mm/s.", "By Löwdin's projections in the DFT code, Au's d orbitals hold 9.75 electrons, and dxy + dx²−y² − (dxz + dyz)/2 − dz² is +0.01, with z along the axis of Vzz. These counts move charge from anions to cations, so they compare only between sites with like neighbours, and to about 0.03 electron. A positive imbalance makes Vzz more positive, but uneven p orbitals, which aren't counted, often outweigh it.", "The isomer shift is against a source in Pt, from the density at the nucleus by a straight line that is fitted to the measured shifts of 12 sites. It misses those by nearly a fifth of their range, so the shift isn't given as a value."]}, "run_times": {"this_property": ["r²SCAN single point with electric field gradients (12 atoms, 864 k-points): 51 s on 16 vCPUs (Intel Xeon).", "r²SCAN single point with electric field gradients on a coarser k-mesh as a check (12 atoms, 432 k-points): 52 s on 4 vCPUs (Intel Xeon).", "r²SCAN single point (12 atoms, 432 k-points): 29 s on 16 vCPUs (Intel Xeon).", "Together these used 25 vCPU-minutes."]}}